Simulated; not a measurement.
{"formula": "Ba2NbN3", "space_group": "C2/c", "property": "lattice thermal conductivity", "of": {"temperature_K": 300}, "method": {"name": "the phonons' Boltzmann equation with three-phonon, four-phonon and isotope scattering, and wave-like tunnelling between branches, on forces from r²SCAN", "program": "The DFT code, phono3py 4.13 and FourPhonon 1.3, with our own scripts for the force constants", "known_error": "In our test of r²SCAN near 300 K on 44 crystals that are bonded in three dimensions, it lay typically 13% above single crystals' measured values and 50% above polycrystals', and one in ten was off by a factor of 2."}, "notes": ["The crystal is taken as perfectly ordered, and any mixing of its elements on one kind of site, as in a solid solution, would usually lower the conductivity, and greatly if their masses differ widely.", "The conductivity is a mean over directions, for the perfect lattice as it is at 0 K, whether or not that survives to this temperature.", "The force constants were fitted to the forces in 70 randomly displaced supercells, with Born charges found by perturbation theory with r²SCAN.", "The strongest bonds set the cubic forces' share, which says little of a loosely held atom.", "The carriers' medians are weighted by the heat that each mode carries, and that of the free path needn't be the product of the other two. These medians follow whichever modes still carry the heat, so more scattering can raise them.", "Branches are counted from the lowest at each wavevector.", "The phonons' mesh has 270 wavevectors, and a listed mode's share of the heat is that of all its equivalent wavevectors together. The modes nearest Γ also stand for the longer waves that the mesh misses, so their shares, and those of the lowest frequencies, depend on the mesh.", "Tunnelling between branches is in the conductivity, and is left out of the shares of the heat and of the medians.", "The grains' walls are taken to scatter every phonon. The values by axis within one grain have the bulk crystal's tunnelling.", "An element's sites are numbered in the order in which the structure lists them.", "Wavevectors q are in the reciprocal axes of the conventional cell.", "The remaining notes are on the crystal's structure and ground state.", "The gap in r²SCAN is typically 20 to 30% too narrow, by our tests."], "values": {"conductivity_W_per_m_K": 1.9, "conductivity_by_axis_W_per_m_K": {"a": 2.2, "b": 1.6, "c": 1.7}, "principal_conductivities_W_per_m_K": [1.6, 1.7, 2.3], "isotopically_pure_conductivity_W_per_m_K": 1.9, "conductivity_in_100_nm_grains_W_per_m_K": 1.5, "conductivity_by_axis_within_one_100_nm_grain_W_per_m_K": {"a": 1.8, "b": 1.2, "c": 1.4}, "frequency_below_which_heat_is_carried_in_100_nm_grains_cm-1": {"50%": 50, "90%": 345}, "percent_of_heat_by_the_lowest_three_branches_in_100_nm_grains": 45, "lattice_thermal_diffusivity_mm2_per_s": 1.1, "isochoric_heat_capacity_MJ_per_m3_K": 1.7, "heat_carriers": {"median_free_path_nm": 22, "median_speed_km_per_s": 2.2, "median_lifetime_ps": 9.9, "percent_of_heat_capacity_that_carries_half_the_heat": 0.82}, "frequency_below_which_heat_is_carried_cm-1": {"50%": 41, "90%": 304}, "percent_of_heat_by_frequency_cm-1": {"0 to 50": 61, "50 to 100": 17, "100 to 150": 4, "150 to 200": 2, "200 to 250": 3, "250 to 300": 2, "300 to 350": 3, "350 to 400": 3, "over 400": 4}, "percent_of_heat_by_branch": {"1": 19, "2": 23, "3": 14, "4": 4, "5": 7, "6": 1, "7 to 72": 32}, "modes_that_carry_the_most_heat": [{"branch": 3, "at": "q = (1/9, 0, 0)", "equivalent_wavevectors": 2, "frequency_cm-1": 27, "speed_km_per_s": 4.3, "lifetime_ps": 37, "percent_of_heat": 4.3}, {"branch": 3, "at": "q = (0, 1/5, 0)", "equivalent_wavevectors": 2, "frequency_cm-1": 26, "speed_km_per_s": 4.5, "lifetime_ps": 31, "percent_of_heat": 3.7}, {"branch": 2, "at": "q = (1/9, 1/5, 0)", "equivalent_wavevectors": 4, "frequency_cm-1": 22, "speed_km_per_s": 2.6, "lifetime_ps": 37, "percent_of_heat": 2.8}, {"branch": 2, "at": "q = (1/9, 0, 0)", "equivalent_wavevectors": 2, "frequency_cm-1": 14, "speed_km_per_s": 2.5, "lifetime_ps": 69, "percent_of_heat": 2.7}, {"branch": 3, "at": "q = (1/9, 1/5, 0)", "equivalent_wavevectors": 4, "frequency_cm-1": 34, "speed_km_per_s": 3.7, "lifetime_ps": 16, "percent_of_heat": 2.6}, {"branch": 2, "at": "q = (0, 0, 1/3)", "equivalent_wavevectors": 2, "frequency_cm-1": 21, "speed_km_per_s": 2.3, "lifetime_ps": 42, "percent_of_heat": 2.4}, {"branch": 1, "at": "q = (1/9, 1/5, 0)", "equivalent_wavevectors": 4, "frequency_cm-1": 19, "speed_km_per_s": 2.4, "lifetime_ps": 34, "percent_of_heat": 2.1}, {"branch": 2, "at": "q = (0, 1/5, 0)", "equivalent_wavevectors": 2, "frequency_cm-1": 12, "speed_km_per_s": 2.0, "lifetime_ps": 76, "percent_of_heat": 1.9}], "heat_capacity_weighted_anharmonic_linewidth_percent_of_frequency": 2.9, "cubic_forces_at_classical_thermal_displacements_percent_of_harmonic": 15, "four_phonon_percent_of_heat_carrying_phonons_scattering": 9, "tunnelling_percent_of_conductivity": 17}, "structure": {"cell": {"a": 6.174, "b": 11.815, "c": 13.278, "beta": 91.49}, "sites": [["Ba", "8f", 0.2426, 0.1138, 0.4237], ["Ba", "8f", 0.2464, 0.1986, 0.8569], ["Nb", "8f", 0.2386, 0.498, 0.3338], ["N", "4e", 0, 0.0063, 0.25], ["N", "4e", 0, 0.567, 0.25], ["N", "8f", 0.1852, 0.3435, 0.3707], ["N", "8f", 0.223, 0.0895, 0.0495]], "relaxed_in": "r²SCAN", "starting_structure": "a calculated one from the Materials Project"}, "ground_state": {"method": "r²SCAN", "program": "dft", "energy_above_hull_meV_per_atom": 0, "magnetic_order": "none"}, "notes_on_the_results": {"notes": ["The direction of the lowest principal value lies along b.", "The conductivity would be 9% higher without four-phonon scattering, and unchanged in the relaxation-time approximation.", "Our own correction for the longest sound waves, which phono3py's mesh samples poorly, gives 12% of the conductivity.", "Tunnelling isn't calculated again for the mean values without four-phonon scattering, with one isotope of each element and in grains, but is held at 0.32 W/(m K).", "By the fitted force constants, the lowest optical mode at Γ is 45 cm⁻¹, moving the atoms mostly along a, with 69% of its kinetic energy on Ba (45% on Ba1 and 25% on Ba2) and 21% on Nb; and the lowest mode of the waves that double the cell, at q = (0, 0, 1/2), is 26 cm⁻¹, moving the atoms mostly along b, with 66% of its kinetic energy on Ba (34% on Ba1 and 33% on Ba2), 23% on Nb and 11% on N. Under 40 cm⁻¹ the fit can be off by tens of cm⁻¹, and can hide a weak instability.", "A separate calculation of its harmonic spectrum, by frozen waves, found no imaginary mode at its own wavevectors."]}, "run_times": {"this_property": ["Drawing of randomly displaced supercells: 2 s on 4 vCPUs (Intel Xeon).", "r²SCAN single point, 60 runs: from 10 s (96 atoms, 2 k-points) to 38 s (120 atoms, 4 k-points) on 16 vCPUs (AMD EPYC), summing to 17 min.", "r²SCAN single point, 14 runs: from 23 s (72 atoms, 2 k-points) to 37 s (96 atoms, 1 k-point) on 4 vCPUs (AMD EPYC), summing to 7.2 min.", "r²SCAN DFPT permittivity and Born charges with their ground state (24 atoms, 30 k-points, further k-points of its own for the field's response): 32 s on 16 vCPUs (AMD EPYC).", "phono3py and FourPhonon, phonon Boltzmann transport with three-phonon scattering and randomly sampled four-phonon processes, after a fit of force constants to given forces (24 atoms, 270 three-phonon q-points): 7.5 min on 16 vCPUs (Intel Xeon).", "Together these used 7.1 vCPU-hours."]}}